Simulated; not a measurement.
{"formula": "Zr2InC", "space_group": "P6_3/mmc", "property": "the elastic constants, and the bulk, shear and Young's moduli", "method": {"name": "small strains, starting from the crystal as relaxed in r²SCAN", "program": "VASP 6.6.1", "run_in": "r²SCAN", "as_run": ["VASP strained the relaxed crystal, in r²SCAN."], "in_general": "The cell is strained slightly along each independent direction, its atoms are relaxed, and the elastic constants are read from the stresses, in the ground state's own method and magnetic order. The moduli are Hill's means for a dense polycrystal at 0 K. They say how a perfect crystal gives at first, and nothing of when it yields or breaks. Our DFT code, VASP or ABINIT gives the forces and stresses, and our own scripts fit the constants to them. Outside our DFT code they also relax the atoms, and they correct VASP's stress for its cutoff."}, "notes": ["VASP strained the relaxed crystal, in r²SCAN."], "structure": {"cell": {"a": 3.363, "c": 15.037}, "sites": [["Zr", "4f", "1/3", "2/3", 0.5823], ["In", "2c", "1/3", "2/3", 0.25], ["C", "2a", 0, 0, 0]], "relaxed_in": "r²SCAN", "starting_structure": "a calculated one from the Materials Project"}, "values": {"bulk_modulus_in_GPa": 127, "shear_modulus_in_GPa": 89, "Young's_modulus_in_GPa": 216}, "notes_on_the_results": {"notes": ["Elastic constants in GPa (atoms relaxed under strains of about 2%, x along a and y in the plane of a and b): C₁₁ = 264, C₁₂ = 66.1, C₁₃ = 62.1, C₃₃ = 232, C₄₄ = 78.3.", "A polycrystal, by Hill's mean: bulk modulus 127 GPa, shear modulus 88.7 GPa, Young's modulus 216 GPa, Poisson's ratio 0.22."]}, "run_times": {"this_calculation": ["The learned potential PET-OMat, finite-difference Hessian to precondition DFT's relaxation, 4 runs (8 atoms): 10 to 11 s each on 4 vCPUs (AMD EPYC), summing to 41 s.", "VASP, r²SCAN relaxation in a fixed cell for the elastic constants, 2 runs (8 atoms, 2,000 k-points, 3 steps): 8.8 to 13 min each on 16 vCPUs.", "VASP, r²SCAN relaxation in a fixed cell for the elastic constants, 2 runs (8 atoms, 2,000 k-points): 35 min (3 steps) and 42 min (4 steps) on 32 vCPUs (AMD EPYC).", "Together these used 47 vCPU-hours."]}}